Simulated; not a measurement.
{"material": "Nb₃Ga on β-Ga₂O₃(001)", "family": "contacts to zinc oxide and gallium oxide", "design": {"semiconductor": "beta-Ga2O3", "face": "(001)", "contact": "Nb3Ga"}, "name": "Nb₃Ga on β-Ga₂O₃(001)", "semiconductor": "beta-Ga2O3", "semiconductor_face": "(001)", "contact": "Nb3Ga", "contact_structure": "relaxed from COD 1522559", "contact_space_group": "Pm-3n", "spin": "none, so any magnetic order is left out", "terminating_element": null, "segregated_element": null, "method": "Periodic cells of alternating semiconductor and contact, each with two interfaces and its own orientation of the contact, which takes the strain. The learned potential PET-MAD chose each cell's endings and arrangement. The DFT code then relaxed all but the semiconductor's middle in r²SCAN (PAW, 480 eV). A barrier joins r²SCAN's Fermi level to the bulk's HSE06 band edges through the electrostatic potential in that middle. It and the interface energy are means of the cell's two interfaces. The interface energy is against the bulk semiconductor and the strained contact, whose strain energy is the learned potential's, at the chemical potentials given, which are in the middle of any range that is left free, and against the pure element for any added atoms. That with no reservoir has each cell at the potentials that favour it least, of those that the two crystals allow. A relaxation has settled once its forces are under 0.12 eV/Å and the next step promises under 0.03 eV, or once they are under 0.35 eV/Å and two steps have gained under 0.03 eV.", "check_against_measurements": {"summary": "This method failed its comparison with measurements on such contacts. Against published electron barriers of 28 contacts on ZnO and β-Ga₂O₃, it was 0.57 eV off (root mean square), and 0.28 eV too low on average. The difference between two contacts was 0.75 eV off, which is worse than the 0.25 eV of predicting none, as it makes barriers vary with the metal far more than measured ones do. Compounds and interface energies are unchecked. That comparison came before the search was made to favour stoichiometric faces, and a rerun of most of its cases was still worse than predicting none. The calculated gaps of ZnO and β-Ga₂O₃ are only 2.50 and 4.19 eV, against a measured 3.35 (as quoted in Allen's thesis, University of Canterbury, 2008) and 4.88 (as quoted by Mock et al., Physical Review B 96, 245205, 2017), so hole barriers are probably too low. So these values are this method's, and aren't known to be a real contact's.", "properties": {}}, "notes": ["with one cell, the barrier is that of the arrangement found, and another search could give a different one", "every interface is clean and at 0 K; the search lets the outer 3 to 4 Å of each crystal mix, which for a reactive metal can take up most or all of the contact, as that may be only 11 Å thick", "the search is short and can miss the lowest arrangement, and the barriers have no image lowering or band bending", "the k-mesh is shifted to leave out the zone's centre, so states at a band's very edge aren't sampled; a negative barrier means that the Fermi level lies in the band, and its size is rough", "in choosing the cells, any more or less O than a stoichiometric face has was priced at whichever end of the semiconductor's range of chemical potentials favours it least"], "caution": "Some of these results are doubtful; see the notes after them.", "electron_barrier_eV": 0.26, "hole_barrier_eV": 3.92, "hse06_band_gap_eV": 4.19, "interface_energy_J_per_m2": 0.45, "interface_energy_with_no_reservoir_J_per_m2": 0.69, "values_are": "means over the cells", "cells_without_a_result": 0, "barrier_standard_error_eV": 0.35, "barrier_standard_error_is": "from the difference between a cell's two interfaces", "chemical_potentials_against_the_elements_eV": {"Ga": -0.47, "O": -3.16, "Nb": -0.16}, "cells": [{"contact_face": "(110)", "contact_strains_percent": [5.0, -5.9], "area_angstrom2": 74.5, "formula": "Ga77Nb37O104", "electron_barrier_eV": 0.26, "hole_barrier_eV": 3.92, "interface_energy_J_per_m2": 0.45, "rough_electron_barriers_at_the_semiconductors_upper_and_lower_faces_from_the_field_in_its_middle_eV": [0.62, -0.09], "k_mesh": [4, 4, 1], "largest_force_eV_per_angstrom": 0.111, "relaxation_settled": true, "thickest_mixed_layer_angstrom": 0.5, "contact_atoms": 49, "contact_atoms_over_3.6_angstrom_from_the_semiconductors": 23, "structure_from_the_learned_potential": {"lattice_angstrom": [[4.557, 6.128, 0.0], [-7.596, 6.128, 0.0], [1.806, -2.209, 35.584]], "species": ["Nb", "Nb", "Nb", "Nb", "Ga", "Ga", "Ga", "Ga", "Nb", "Nb", "Nb", "O", "Nb", "Ga", "Nb", "Nb", "O", "O", "O", "O", "O", "O", "O", "Ga", "O", "Ga", "Ga", "Ga", "O", "O", "O", "Ga", "Ga", "Ga", "Ga", "O", "O", "O", "O", "O", "O", "O", "O", "Ga", "Ga", "Ga", "Ga", "O", "O", "O", "O", "Ga", "Ga", "Ga", "Ga", "O", "O", "O", "O", "O", "O", "O", "O", "Ga", "Ga", "Ga", "Ga", "O", "O", "O", "O", "Ga", "Ga", "Ga", "Ga", "O", "O", "O", "O", "O", "O", "O", "O", "Ga", "Ga", "Ga", "Ga", "O", "O", "O", "O", "Ga", "Ga", "Ga", "Ga", "O", "O", "O", "O", "O", "O", "O", "O", "Ga", "Ga", "Ga", "Ga", "O", "O", "O", "O", "Ga", "Ga", "Ga", "Ga", "O", "O", "O", "O", "O", "O", "O", "O", "Ga", "Ga", "Ga", "Ga", "O", "O", "O", "O", "Ga", "Ga", "Ga", "Ga", "O", "O", "O", "O", "O", "O", "O", "O", "Ga", "Ga", "Ga", "Ga", "O", "O", "O", "O", "Ga", "Ga", "Ga", "Ga", "O", "O", "O", "O", "O", "O", "O", "O", "Ga", "Ga", "Ga", "Ga", "O", "O", "O", "O", "Ga", "Ga", "Ga", "Ga", "O", "O", "O", "O", "O", "O", "O", "Nb", "Nb", "Nb", "Nb", "Nb", "O", "Nb", "Nb", "Ga", "Ga", "Ga", "Ga", "Nb", "Nb", "Nb", "Nb", "Nb", "Nb", "Nb", "Nb", "Nb", "Nb", "Nb", "Nb", "Ga", "Ga", "Ga", "Ga", "Nb", "Nb", "Nb", "Nb", "Nb", "Nb", "Nb", "Nb"], "cartesian_positions_angstrom": [[1.633, 4.936, -15.101], [-1.278, 4.751, -15.022], [-2.208, 7.835, -14.963], [-5.18, 7.796, -14.934], [-3.567, 10.211, -14.318], [-3.701, 5.495, -14.239], [0.367, 7.211, -14.248], [-0.131, 2.391, -14.204], [-1.03, 9.509, -13.235], [-2.576, 3.16, -13.107], [2.916, 6.535, -12.888], [-5.279, 7.509, -12.852], [-6.531, 5.958, -12.763], [1.354, 4.036, -12.705], [-1.394, 5.991, -12.404], [-3.439, 7.852, -12.309], [-2.685, 9.717, -11.821], [-4.222, 3.494, -11.812], [-1.635, 4.107, -11.599], [3.008, 6.287, -10.905], [-2.938, 6.461, -10.877], [-0.127, 6.306, -10.762], [-6.137, 6.097, -10.755], [1.529, 3.393, -10.384], [-4.491, 8.437, -10.13], [0.112, 9.383, -10.022], [-1.45, 3.295, -9.97], [-2.944, 9.489, -9.967], [0.074, 2.309, -9.916], [1.615, 8.382, -9.769], [-1.445, 8.494, -9.705], [1.481, 6.485, -9.636], [-0.019, 0.444, -9.568], [-4.599, 6.543, -9.539], [-1.487, 6.604, -9.401], [1.534, 4.665, -8.946], [-4.48, 4.707, -8.883], [-3.052, 10.857, -8.814], [-1.525, 4.704, -8.783], [3.057, 6.723, -8.177], [-3.05, 6.772, -8.164], [-6.047, 6.74, -8.159], [0.024, 6.725, -8.1], [3.025, 4.865, -7.436], [-0.002, 4.846, -7.398], [-3.028, 4.856, -7.388], [-6.078, 4.887, -7.363], [-4.548, 9.061, -7.244], [-0.017, 2.928, -7.177], [-3.037, 2.94, -7.121], [-1.512, 9.094, -7.105], [-6.074, 8.098, -6.832], [-1.525, 1.913, -6.818], [0.004, 8.076, -6.785], [-3.038, 8.092, -6.797], [-3.053, 11.35, -6.27], [-4.548, 5.233, -6.275], [1.524, 5.178, -6.291], [-1.518, 5.237, -6.26], [-0.0, 7.597, -5.037], [-1.521, 1.472, -5.054], [-3.043, 7.615, -5.051], [-6.072, 7.63, -5.07], [-3.038, 10.878, -4.484], [-4.557, 4.751, -4.484], [1.519, 4.751, -4.484], [-1.519, 4.751, -4.484], [0.0, 3.757, -4.196], [-4.557, 9.885, -4.196], [-3.038, 3.757, -4.196], [-1.519, 9.885, -4.196], [0.0, 1.848, -3.866], [-4.557, 7.976, -3.866], [1.519, 7.976, -3.866], [-1.519, 7.976, -3.866], [-3.038, 12.213, -3.178], [-4.557, 6.085, -3.178], [1.519, 6.085, -3.178], [-1.519, 6.085, -3.178], [0.0, 8.141, -2.462], [-1.519, 2.013, -2.462], [-3.038, 8.141, -2.462], [-6.076, 8.141, -2.462], [0.0, 6.251, -1.775], [3.038, 6.251, -1.775], [-3.038, 6.251, -1.775], [-6.076, 6.251, -1.775], [0.0, 4.341, -1.445], [3.038, 4.341, -1.445], [-3.038, 4.341, -1.445], [-1.519, 10.469, -1.445], [0.0, 9.476, -1.156], [-1.519, 3.348, -1.156], [-3.038, 9.476, -1.156], [1.519, 3.348, -1.156], [0.0, 0.476, -0.616], [-4.557, 6.604, -0.616], [1.519, 6.604, -0.616], [-1.519, 6.604, -0.616], [0.0, 9.008, 0.616], [-1.519, 2.88, 0.616], [-3.038, 9.008, 0.616], [1.519, 2.88, 0.616], [0.0, 0.008, 1.156], [-4.557, 6.136, 1.156], [1.519, 6.136, 1.156], [-1.519, 6.136, 1.156], [0.0, 5.143, 1.445], [3.038, 5.143, 1.445], [-3.038, 5.143, 1.445], [-6.076, 5.143, 1.445], [0.0, 3.233, 1.775], [-4.557, 9.361, 1.775], [-3.038, 3.233, 1.775], [-1.519, 9.361, 1.775], [0.0, 1.343, 2.462], [-4.557, 7.471, 2.462], [1.519, 7.471, 2.462], [-1.519, 7.471, 2.462], [0.0, 9.527, 3.178], [-1.519, 3.399, 3.178], [-3.038, 9.527, 3.178], [1.519, 3.399, 3.178], [0.0, 7.636, 3.866], [-1.519, 1.509, 3.866], [-3.038, 7.636, 3.866], [-6.076, 7.636, 3.866], [0.0, 5.727, 4.196], [3.038, 5.727, 4.196], [-3.038, 5.727, 4.196], [-6.076, 5.727, 4.196], [-4.557, 4.734, 4.484], [-1.519, 4.734, 4.484], [-3.038, 10.861, 4.484], [1.519, 4.734, 4.484], [0.001, 1.873, 5.069], [-4.554, 8.016, 5.041], [1.515, 8.01, 5.038], [-1.518, 7.992, 5.044], [-4.568, 4.245, 6.25], [-1.516, 4.266, 6.277], [-3.047, 10.391, 6.273], [1.534, 4.281, 6.294], [1.518, 7.519, 6.781], [-1.519, 7.521, 6.796], [-4.554, 7.558, 6.794], [0.004, 1.411, 6.843], [3.035, 6.535, 7.117], [-6.061, 6.544, 7.136], [-3.044, 6.533, 7.138], [0.001, 6.517, 7.143], [-3.049, 4.601, 7.367], [-1.533, 10.752, 7.384], [0.006, 4.602, 7.405], [3.058, 4.635, 7.438], [-1.522, 8.872, 8.101], [-3.044, 2.726, 8.114], [-4.568, 8.871, 8.161], [0.016, 2.776, 8.168], [-4.539, 4.775, 8.767], [-3.046, 10.925, 8.878], [-1.538, 4.743, 8.905], [1.529, 4.772, 8.946], [0.009, 9.031, 9.429], [-3.052, 9.086, 9.516], [1.523, 2.907, 9.602], [-1.49, 2.911, 9.581], [3.114, 7.156, 9.728], [-6.133, 7.148, 9.812], [-0.052, 7.144, 9.78], [-3.038, 7.193, 9.802], [-4.582, 6.245, 9.856], [1.545, 6.285, 9.976], [-1.559, 6.17, 10.059], [-3.027, 12.217, 10.355], [-1.472, 9.353, 10.695], [-3.062, 3.02, 10.792], [-4.551, 9.151, 10.88], [0.025, 3.151, 10.922], [-4.502, 5.473, 11.533], [-1.658, 5.767, 11.847], [1.46, 6.387, 11.866], [-1.305, 10.414, 12.344], [1.083, 8.461, 12.621], [3.326, 5.974, 12.771], [0.282, 2.722, 12.852], [-4.46, 8.677, 12.864], [-3.198, 10.351, 12.92], [-0.09, 5.626, 13.121], [-3.32, 5.984, 13.098], [-5.885, 6.601, 14.154], [-1.452, 8.05, 14.146], [-1.898, 3.595, 14.278], [1.935, 4.536, 14.427], [-4.475, 4.203, 14.841], [-3.057, 10.194, 15.02], [-0.776, 1.178, 15.056], [0.882, 7.068, 15.164], [-3.702, 7.25, 15.854], [-0.009, 4.113, 16.131], [-5.686, 8.619, 16.063], [-1.781, 5.814, 15.898], [2.779, 5.688, 16.944], [-1.031, 8.799, 16.826], [-6.427, 5.629, 16.811], [-2.672, 2.598, 16.907], [-0.152, 1.804, 17.847], [-3.925, 4.922, 17.778], [-3.535, 9.488, 17.766], [0.226, 6.46, 17.866], [1.528, 4.092, 18.714], [-2.303, 7.172, 18.694], [-5.199, 7.188, 18.718], [-1.452, 4.153, 18.76], [-1.479, 10.243, 19.667], [2.339, 7.215, 19.649], [-3.364, 11.788, 19.617], [0.422, 8.753, 19.719]]}, "structure_relaxed_in_r2scan": {"lattice_angstrom": [[4.557, 6.128, 0.0], [-7.596, 6.128, 0.0], [1.791, -2.178, 35.562]], "species": ["Nb", "Nb", "Nb", "Nb", "Ga", "Ga", "Ga", "Ga", "Nb", "Nb", "Nb", "O", "Nb", "Ga", "Nb", "Nb", "O", "O", "O", "O", "O", "O", "O", "Ga", "O", "Ga", "Ga", "Ga", "O", "O", "O", "Ga", "Ga", "Ga", "Ga", "O", "O", "O", "O", "O", "O", "O", "O", "Ga", "Ga", "Ga", "Ga", "O", "O", "O", "O", "Ga", "Ga", "Ga", "Ga", "O", "O", "O", "O", "O", "O", "O", "O", "Ga", "Ga", "Ga", "Ga", "O", "O", "O", "O", "Ga", "Ga", "Ga", "Ga", "O", "O", "O", "O", "O", "O", "O", "O", "Ga", "Ga", "Ga", "Ga", "O", "O", "O", "O", "Ga", "Ga", "Ga", "Ga", "O", "O", "O", "O", "O", "O", "O", "O", "Ga", "Ga", "Ga", "Ga", "O", "O", "O", "O", "Ga", "Ga", "Ga", "Ga", "O", "O", "O", "O", "O", "O", "O", "O", "Ga", "Ga", "Ga", "Ga", "O", "O", "O", "O", "Ga", "Ga", "Ga", "Ga", "O", "O", "O", "O", "O", "O", "O", "O", "Ga", "Ga", "Ga", "Ga", "O", "O", "O", "O", "Ga", "Ga", "Ga", "Ga", "O", "O", "O", "O", "O", "O", "O", "O", "Ga", "Ga", "Ga", "Ga", "O", "O", "O", "O", "Ga", "Ga", "Ga", "Ga", "O", "O", "O", "O", "O", "O", "O", "Nb", "Nb", "Nb", "Nb", "Nb", "O", "Nb", "Nb", "Ga", "Ga", "Ga", "Ga", "Nb", "Nb", "Nb", "Nb", "Nb", "Nb", "Nb", "Nb", "Nb", "Nb", "Nb", "Nb", "Ga", "Ga", "Ga", "Ga", "Nb", "Nb", "Nb", "Nb", "Nb", "Nb", "Nb", "Nb"], "cartesian_positions_angstrom": [[1.697, 4.83, -15.067], [-1.334, 4.699, -15.004], [-2.162, 7.767, -14.914], [-5.228, 7.665, -14.971], [-3.479, 10.2, -14.333], [-3.754, 5.465, -14.203], [0.428, 7.112, -14.228], [-0.166, 2.394, -14.218], [-1.03, 9.482, -13.259], [-2.595, 3.125, -13.097], [3.001, 6.479, -12.902], [-5.348, 7.647, -12.858], [-6.499, 5.958, -12.778], [1.163, 4.153, -12.674], [-1.382, 5.91, -12.417], [-3.486, 7.866, -12.373], [-2.661, 9.662, -11.771], [-4.242, 3.405, -11.803], [-1.693, 4.086, -11.548], [3.013, 6.288, -10.866], [-2.917, 6.544, -10.881], [-0.137, 6.313, -10.722], [-6.12, 6.121, -10.746], [1.488, 3.427, -10.385], [-4.535, 8.466, -10.098], [0.096, 9.387, -10.011], [-1.468, 3.283, -9.936], [-2.965, 9.47, -9.956], [0.064, 2.318, -9.838], [1.593, 8.385, -9.704], [-1.45, 8.516, -9.61], [1.473, 6.488, -9.656], [-0.027, 0.444, -9.582], [-4.606, 6.568, -9.569], [-1.494, 6.618, -9.409], [1.522, 4.686, -8.883], [-4.484, 4.725, -8.867], [-3.044, 10.855, -8.796], [-1.532, 4.706, -8.748], [3.066, 6.729, -8.137], [-3.052, 6.781, -8.14], [-6.039, 6.748, -8.138], [0.006, 6.729, -8.062], [3.022, 4.883, -7.438], [0.005, 4.865, -7.401], [-3.03, 4.876, -7.394], [-6.078, 4.904, -7.38], [-4.549, 9.079, -7.18], [-0.015, 2.949, -7.104], [-3.036, 2.961, -7.06], [-1.511, 9.121, -7.03], [-6.076, 8.1, -6.835], [-1.525, 1.925, -6.816], [0.004, 8.088, -6.787], [-3.033, 8.104, -6.797], [-3.048, 11.357, -6.252], [-4.551, 5.238, -6.258], [1.526, 5.198, -6.264], [-1.522, 5.243, -6.24], [0.0, 7.617, -5.017], [-1.52, 1.488, -5.031], [-3.043, 7.63, -5.031], [-6.071, 7.643, -5.049], [-3.038, 10.878, -4.484], [-4.557, 4.751, -4.484], [1.519, 4.751, -4.484], [-1.519, 4.751, -4.484], [0.0, 3.757, -4.196], [-4.557, 9.885, -4.196], [-3.038, 3.757, -4.196], [-1.519, 9.885, -4.196], [0.0, 1.848, -3.866], [-4.557, 7.976, -3.866], [1.519, 7.976, -3.866], [-1.519, 7.976, -3.866], [-3.038, 12.213, -3.178], [-4.557, 6.085, -3.178], [1.519, 6.085, -3.178], [-1.519, 6.085, -3.178], [0.0, 8.141, -2.462], [-1.519, 2.013, -2.462], [-3.038, 8.141, -2.462], [-6.076, 8.141, -2.462], [0.0, 6.251, -1.775], [3.038, 6.251, -1.775], [-3.038, 6.251, -1.775], [-6.076, 6.251, -1.775], [0.0, 4.341, -1.445], [3.038, 4.341, -1.445], [-3.038, 4.341, -1.445], [-1.519, 10.469, -1.445], [0.0, 9.476, -1.156], [-1.519, 3.348, -1.156], [-3.038, 9.476, -1.156], [1.519, 3.348, -1.156], [0.0, 0.476, -0.616], [-4.557, 6.604, -0.616], [1.519, 6.604, -0.616], [-1.519, 6.604, -0.616], [0.0, 9.008, 0.616], [-1.519, 2.88, 0.616], [-3.038, 9.008, 0.616], [1.519, 2.88, 0.616], [0.0, 0.008, 1.156], [-4.557, 6.136, 1.156], [1.519, 6.136, 1.156], [-1.519, 6.136, 1.156], [0.0, 5.143, 1.445], [3.038, 5.143, 1.445], [-3.038, 5.143, 1.445], [-6.076, 5.143, 1.445], [0.0, 3.233, 1.775], [-4.557, 9.361, 1.775], [-3.038, 3.233, 1.775], [-1.519, 9.361, 1.775], [0.0, 1.343, 2.462], [-4.557, 7.471, 2.462], [1.519, 7.471, 2.462], [-1.519, 7.471, 2.462], [0.0, 9.527, 3.178], [-1.519, 3.399, 3.178], [-3.038, 9.527, 3.178], [1.519, 3.399, 3.178], [0.0, 7.636, 3.866], [-1.519, 1.509, 3.866], [-3.038, 7.636, 3.866], [-6.076, 7.636, 3.866], [0.0, 5.727, 4.196], [3.038, 5.727, 4.196], [-3.038, 5.727, 4.196], [-6.076, 5.727, 4.196], [-4.557, 4.734, 4.484], [-1.519, 4.734, 4.484], [-3.038, 10.861, 4.484], [1.519, 4.734, 4.484], [0.001, 1.861, 5.039], [-4.554, 7.996, 5.022], [1.513, 7.995, 5.014], [-1.519, 7.979, 5.019], [-4.574, 4.243, 6.23], [-1.515, 4.256, 6.254], [-3.048, 10.377, 6.248], [1.531, 4.272, 6.27], [1.512, 7.517, 6.784], [-1.52, 7.52, 6.796], [-4.555, 7.548, 6.802], [-0.004, 1.402, 6.84], [3.029, 6.516, 7.032], [-6.069, 6.531, 7.068], [-3.042, 6.519, 7.08], [-0.004, 6.502, 7.087], [-3.052, 4.586, 7.368], [-1.544, 10.743, 7.398], [0.007, 4.588, 7.414], [3.058, 4.622, 7.442], [-1.525, 8.872, 8.07], [-3.072, 2.73, 8.079], [-4.568, 8.87, 8.134], [0.018, 2.762, 8.134], [-4.538, 4.78, 8.73], [-3.064, 10.924, 8.839], [-1.541, 4.734, 8.858], [1.516, 4.773, 8.909], [-0.012, 9.038, 9.443], [-3.054, 9.099, 9.567], [1.531, 2.888, 9.594], [-1.494, 2.911, 9.603], [3.086, 7.161, 9.62], [-6.131, 7.119, 9.773], [-0.066, 7.138, 9.738], [-3.046, 7.184, 9.778], [-4.584, 6.217, 9.887], [1.537, 6.291, 9.956], [-1.567, 6.164, 10.026], [-3.079, 12.254, 10.348], [-1.48, 9.4, 10.637], [-3.064, 2.975, 10.765], [-4.562, 9.143, 10.847], [0.027, 3.112, 10.879], [-4.402, 5.368, 11.5], [-1.629, 5.655, 11.777], [1.463, 6.376, 11.834], [-1.194, 10.379, 12.413], [1.077, 8.414, 12.621], [3.335, 5.957, 12.818], [0.338, 2.612, 12.817], [-4.408, 8.663, 12.881], [-3.149, 10.347, 12.814], [-0.106, 5.638, 13.122], [-3.225, 5.95, 13.104], [-5.836, 6.525, 14.105], [-1.441, 7.994, 14.115], [-1.822, 3.537, 14.271], [1.892, 4.472, 14.408], [-4.417, 4.144, 14.89], [-3.046, 10.152, 14.96], [-0.7, 1.154, 15.074], [0.935, 7.054, 15.159], [-3.687, 7.18, 15.954], [0.017, 4.088, 16.25], [-5.694, 8.54, 15.984], [-1.736, 5.804, 15.828], [2.765, 5.619, 16.884], [-1.018, 8.771, 16.825], [-6.426, 5.565, 16.766], [-2.633, 2.56, 16.893], [-0.142, 1.761, 17.842], [-3.92, 4.898, 17.754], [-3.53, 9.427, 17.744], [0.263, 6.437, 17.863], [1.569, 4.04, 18.706], [-2.274, 7.103, 18.714], [-5.206, 7.165, 18.752], [-1.454, 4.166, 18.749], [-1.432, 10.268, 19.733], [2.364, 7.201, 19.708], [-3.369, 11.716, 19.45], [0.436, 8.718, 19.553]]}}], "notes_on_the_results": {"notes": ["in cell 1 one or more of the contact's atoms have at least four O neighbours, as in their oxide, which the mixed layer's thickness can miss; the barrier is that of this reacted interface", "at electron barriers under 0.31 eV the Fermi level is inside r²SCAN's own conduction band, whose electrons may hold the barrier up", "the search could add or remove atoms at the chemical potentials given, as if from a reservoir, and the interface energy includes what that gained; had the two crystals been their only source, with pure elements left over, the same cells would give 0.69 J/m², or less if those elements reacted in turn", "the valence edge is the highest level on the k-mesh, without spin–orbit coupling, so the gap and the hole barrier may be a little over this method's converged values"]}, "run_times": ["structure search with the learned potential PET-MAD (218 atoms): 1,322 s on 16 vCPUs (AMD EPYC).", "r²SCAN relaxation (218 atoms): 521 s on 16 vCPUs (AMD EPYC).", "r²SCAN single point (218 atoms): 448 s on 60 vCPUs (AMD EPYC)."]}